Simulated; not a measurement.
{"formula": "Sm2Zn17", "space_group": "R-3m", "property": "optical response and colour of a metal", "method": {"name": "r²SCAN", "program": "our DFT code", "known_error": "In our tests on 21 metals, its reflectance near 633 nm missed the measured one by 4 percentage points in the median, but by 19 to 28 in copper, TiN and AuAl₂, and in an earlier test by 38 in VN."}, "notes": ["The spectrum is that of independent particles, without local fields or spin–orbit coupling. The free electrons' damping isn't calculated, but taken as 0.1 eV. The transitions between bands are smeared by 0.1 eV, and their lifetimes, which would smooth peaks and dips, are left out.", "A reflectance is a flat surface's at normal incidence, and the colour is that of its mirror reflection in daylight. They and ε are means over polarisations. The film is free-standing and has that mean ε, and the sunlight is AM1.5G. The sphere is far smaller than the wavelength, and a value for a range is a mean over photon energy. The dip is the lowest clear local minimum from 390 to 750 nm, and its place is only rough.", "The 4f electrons of Sm are held in the core, so every transition from or to them is missing.", "The lowest plasmon is taken as the first energy at which ε₁ rises through zero with an ε₂ under 2, or under 5 if that zero is sharp. The strongest peak of energy loss can lie far higher. Over 8 eV ε₁ often grazes zero, so the plasmon can be many eV wide, and another zero could have counted. Its energy hasn't been tested against measurement.", "The remaining notes are on the crystal's structure and ground state.", "Sm is calculated as trivalent, with its 4f electrons held in the core, so their moment and levels are left out. Its PAW file is pslibrary's, regenerated with an added f projector that was set by agreement with VASP."], "structure": {"cell": {"a": 8.898, "c": 13.02}, "sites": [["Sm", "6c", 0, 0, 0.3355], ["Zn", "6c", 0, 0, 0.0986], ["Zn", "9d", 0.5, 0, 0.5], ["Zn", "18f", 0.2935, 0, 0], ["Zn", "18h", 0.1629, 0.8371, 0.4871]], "relaxed_in": "r²SCAN", "starting_structure": "a measured one from the Crystallography Open Database"}, "values": {"unscreened_plasma_energy_of_free_electrons_eV": 4.35, "least_unscreened_plasma_energy_over_polarisations_eV": 4.27, "polarisation_of_plasmon_and_onset": "none, as they are those of the mean ε", "lowest_plasmon_eV": 12.59, "interband_onset_eV": null, "reflectance_percent": {"450 nm": 66, "550 nm": 58, "633 nm": 59, "650 nm": 59}, "permittivity_at_633_nm": {"ε1": 1.8, "ε2": 29}, "dip_in_reflectance": {"wavelength_nm": 550, "reflectance_percent": 58}, "interband_ε2": {"0.5 eV": 81, "0.75 eV": 60, "1 eV": 44, "1.25 eV": 31, "1.5 eV": 29, "2 eV": 29, "3 eV": 23, "5 eV": 5.5}, "colour_CIELAB": {"L*": 81, "a*": 2, "b*": -6, "C*": 6}, "sunlight_absorbed_by_an_opaque_piece_percent": 36, "daylight_through_a_10_nm_film_percent": 14, "width_of_hyperbolic_range_eV": 0.0, "absorption_of_a_small_sphere_in_water_um2_per_um3": {"400 to 700 nm": 8.8, "700 to 1350 nm": 4.3}, "mean_interband_ε2_from_800_to_2500_nm": 46}, "ground_state": {"method": "r²SCAN", "program": "our DFT code", "energy_above_hull_meV_per_atom": 0, "magnetic_order_without_4f_moments": "none"}, "notes_on_the_results": {"notes": ["The free electrons' plasma energy is 4.35 eV (4.3 across c and 4.5 along c). The mean ε₁ first rises through zero at 1.44 eV, but with an ε₂ of 29 that is too damped to count as a plasmon. The lowest zero that is sharp, or has little loss, is the plasmon at 12.59 eV.", "The mean ε₂ of the transitions between bands is already over 1 at 0.3 eV, the lowest energy that is looked at, so no onset is given. A clear window, in which it stays under 1 just above the plasmon, is looked for only where the plasmon lies under 5 eV.", "At 633 nm, by axis, ε is 2.8 + 32i across c and −0.22 + 24i along c. Depending on the polarisation, it reflects 60% across c and 57% along c, a contrast of 3 points.", "The absorption of a small sphere of it in water has no strong, clear peak between 0.5 and 5 eV, but rises to 61 μm² per μm³ by 5 eV. The sphere's plasmon needs ε₁ near −3.5 and a small ε₂.", "From 1.42 eV to 1.96 eV, ε₁ is negative for one polarisation and positive for another. But to count as hyperbolic it has to be larger in size than ε₂ in both, and no such range is 0.05 eV wide. Within that stretch it comes nearest at 1.80 eV, where ε is 4.4 + 31i across c and −2.9 + 27i along c."]}, "run_times": {"this_property": ["Our DFT code, r²SCAN single point with independent-particle optics (19 atoms, 200 k-points, 100 empty bands, k·p interpolation between the k-points): 30 min on 4 vCPUs (AMD EPYC)."]}}